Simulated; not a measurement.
{"formula": "C5H8N6O", "space_group": "P-1", "property": "relaxed structure and formation energy", "method": {"name": "r²SCAN+rVV10", "program": "dft", "known_error": "On molecular and organic crystals with hydrogen in our tests, none with a Hubbard U, it put 14 formation energies 0.1 eV per atom below their measured enthalpies, and made volumes 5% too small, on average. Its competing phases and elements may have used any of our builds. Put on one zero, their energies agreed within 0.13 meV per atom in nine of ten, but about one magnetic run in fifty ended in another state."}, "notes": ["The hull is built from a list of measured and predicted phases of these elements, in the same method. Most of those were relaxed by a learned potential and then loosely by DFT, which in a few left the potential's cell as it was.", "The formation energy leaves out zero-point energy, which matters with so much hydrogen, and in our tests those of compounds rich in N–H bonds lay 0.06 to 0.19 eV per atom below their measured enthalpies.", "The cohesive energy is relative to free atoms, and not to free molecules.", "An organic compound can lie far above the hull and still keep, since its bonds change only over high barriers.", "The groups are judged by their atoms' distances, and leave out bonds to metals.", "A label such as C1 counts that element's sites, in the structure's order.", "The formation energy is relative to graphite, H₂ molecules, O₂ molecules and N₂ molecules.", "In a crystal of molecules, the gap in r²SCAN+rVV10 was typically 35 to 45% narrower than by G₀W₀ in our tests."], "caution": "Some of these results are doubtful; see the notes after them.", "values": {"formation_energy_eV_per_atom": -0.266, "energy_above_hull_meV_per_atom": 79, "cohesive_energy_eV_per_atom": 4.71, "band_gap_eV": 3.36, "gap_is_direct": false, "least_direct_gap_eV": 3.46, "density_g_per_cm3": 1.64, "volume_Å3_per_atom": 8.52, "magnetic_order": "none", "covalent_groups_of_non_metals_per_formula_unit": {"C5H6N6": 1, "H2O": 1}, "dimensions_of_bonding": 0, "is_polar": false, "nearest_neighbours_Å": {"H–O": 0.97, "H–N": 1.01, "C–H": 1.08, "C–N": 1.31}, "neighbours": {"C1": "1 N at 1.38 Å and 2 C at 1.39 and 1.41 Å", "C2 and C5": "2 N at 1.34 to 1.36 Å and 1 C at 1.39 to 1.41 Å", "C3": "1 H at 1.08 Å and 2 N at 1.31 and 1.37 Å (N–C–N 113°)", "C4": "3 N at 1.35 Å", "H1": "1 C at 1.08 Å", "H2 and H8": "1 N at 1.02 to 1.04 Å, facing 1 N at 1.85 to 1.97 Å (N–H···N 168 to 176°)", "H3": "1 O at 1.00 Å, facing 1 N at 1.76 Å (O–H···N 165°)", "H4, H5 and H6": "1 N at 1.01 Å, facing 1 O at 2.01 to 2.11 Å (N–H···O 139 to 165°)", "H7": "1 O at 0.97 Å, facing 1 N at 2.05 Å (O–H···N 172°)", "O": "2 H at 0.97 and 1.00 Å (104° apart)", "N1, N2 and N6": "2 C at 1.31 to 1.38 Å (104 to 120° apart)", "N3 and N4": "2 H at 1.01 to 1.02 Å (117 to 120° apart) and 1 C at 1.34 to 1.35 Å", "N5": "1 H at 1.04 Å and 2 C at 1.36 and 1.37 Å (C–N–C 107°)"}, "lowest_mixture_of_other_formulas": [{"formula": "C3H6N6", "space_group": "P2_1/c", "share_of_atoms": 0.625, "formation_energy_eV_per_atom": -0.23}, {"formula": "NH4CH2O2N", "space_group": "Ibam", "share_of_atoms": 0.275, "formation_energy_eV_per_atom": -0.731, "structure_is_from": "the Materials Project"}, {"formula": "C", "share_of_atoms": 0.1}], "energy_above_that_mixture_meV_per_atom": 79}, "measured": ["The calculation began from the structure of COD 2017792 (doi:10.1107/S0108270110035985).", "Measured: volume 8.87 Å³/atom (298 K, diffraction)."], "structure": {"cell": {"a": 7.133, "b": 6.807, "c": 7.424, "alpha": 98.71, "beta": 96.86, "gamma": 104.2}, "sites": [["C", "2i", 0.0187, 0.243, 0.4542], ["C", "2i", 0.0906, 0.7545, 0.3997], ["C", "2i", 0.1373, 0.2036, 0.2051], ["C", "2i", 0.1878, 0.4655, 0.7899], ["C", "2i", 0.2142, 0.3554, 0.4961], ["H", "2i", 0.156, 0.1595, 0.0638], ["H", "2i", 0.1718, 0.5967, 0.0498], ["H", "2i", 0.2664, 1.0143, 0.8024], ["H", "2i", 0.3436, 0.9469, 0.5474], ["H", "2i", 0.3524, 0.8683, 0.3138], ["H", "2i", 0.3938, 0.6857, 0.9771], ["H", "2i", 0.3798, 0.2301, 0.772], ["H", "2i", 0.4309, 0.3936, 0.3185], ["O", "2i", 0.401, 0.1051, 0.8087], ["N", "2i", 0.0024, 0.6413, 0.2338], ["N", "2i", 0.027, 0.852, 0.7295], ["N", "2i", 0.267, 0.5735, 0.9612], ["N", "2i", 0.2794, 0.8589, 0.4224], ["N", "2i", 0.288, 0.3283, 0.3356], ["N", "2i", 0.3081, 0.4665, 0.6619]], "relaxed_in": "r²SCAN+rVV10", "before_relaxation": {"source": "a measured one from the Crystallography Open Database", "space_group": "P-1", "cell": {"a": 6.933, "b": 7.108, "c": 7.556, "alpha": 99.09, "beta": 98.03, "gamma": 101.33}, "sites": [["C", "2i", 0.0209, 0.244, 0.4594], ["C", "2i", 0.0899, 0.749, 0.3984], ["C", "2i", 0.138, 0.2069, 0.2135], ["C", "2i", 0.1919, 0.4525, 0.7899], ["C", "2i", 0.2169, 0.3492, 0.5007], ["H", "2i", 0.15, 0.1686, 0.0928], ["H", "2i", 0.1928, 0.5741, 0.0328], ["H", "2i", 0.2987, 0.9951, 0.8384], ["H", "2i", 0.3384, 0.9038, 0.5294], ["H", "2i", 0.3414, 0.8447, 0.331], ["H", "2i", 0.3811, 0.6349, 0.9714], ["H", "2i", 0.3873, 0.1692, 0.8014], ["H", "2i", 0.4043, 0.3823, 0.3268], ["O", "2i", 0.4117, 0.0693, 0.8411], ["N", "2i", 0.0019, 0.6444, 0.2335], ["N", "2i", 0.027, 0.846, 0.723], ["N", "2i", 0.2731, 0.55, 0.9614], ["N", "2i", 0.2835, 0.8421, 0.4228], ["N", "2i", 0.2905, 0.3233, 0.3421], ["N", "2i", 0.3117, 0.4559, 0.6642]]}}, "notes_on_the_results": {"notes": ["DFT reaches this structure both by itself and after a learned potential has taken the relaxation's first steps. No distortion of lower symmetry was looked for, except any that an order of spins or orbitals brings, so the crystal may be unstable against one.", "The strongest bonds, judged by their lengths, form separate C₅H₆N₆ and H₂O groups, and the shortest contact between those is H–N at 1.76 Å. Between atoms other than H it is O–N at 2.74 Å.", "Learned potentials relaxed some other structures of this formula and put them higher, and DFT didn't calculate them, so one may still be lower. The nearest is in space group P2_1/c, and is estimated to lie about 35 meV per atom higher.", "The relaxed crystal is itself among the listed phases, and the Materials Project or the COD lists a sample in its space group.", "No moments survive from a start with parallel spins.", "The band gap is indirect, from the zone-boundary point k = (0, 0.5, −0.5) to a point near k = (0.05, 0.12, 0.2). The least direct gap lies at a point near k = (0.03, 0.07, 0.36). Here k is in the reciprocal axes of the conventional cell."]}, "run_times": {"relaxation_and_ground_state": ["The learned potential PET-MAD, first guess at the structure, which DFT may not use (40 atoms): 24 s on 4 vCPUs (Intel Xeon).", "r²SCAN+rVV10 single point, 2 runs (40 atoms, 36 k-points, spin-polarised): 10 s each on 16 vCPUs (AMD EPYC).", "r²SCAN+rVV10 relaxation, 5 runs (40 atoms): from 9 s (36 k-points, 2 steps) to 31 s (36 k-points, 17 steps) on 16 vCPUs (AMD EPYC), summing to 95 s.", "r²SCAN+rVV10 single point with band energies, 3 runs (40 atoms, 36 k-points): from 9 s (bands at 30 k-points) to 14 s (bands at 117 k-points) on 16 vCPUs (AMD EPYC), summing to 33 s.", "Together these used 41 vCPU-minutes."]}}